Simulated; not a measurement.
{"series": "Core levels after adsorption of the compounds MCl3 on bare monoclinic ZrO₂(-111)", "what_changes": "the central atom M", "about": "These values are gathered from the members' own records, and the series may have further members that aren't given here. A pair of members is compared in the methods that have both. The methods disagree on it if two put it in opposite orders, each by more than any stated margin, and it's otherwise too close to tell if one is within that margin. Signs are counted likewise. A percentage is null where the mean size is within the margin. Agreement between methods doesn't show that they're right.", "quantities": [{"quantity": "shift of the named atom's line from the free molecule's, in eV", "methods_and_checks": ["Plane-wave PAW DFT in VASP 6.6.1, as the difference of total energies with and without a core hole, corrected on a surface for the hole's periodic images. Each functional takes the same structure, which r²SCAN+rVV10 in our DFT code relaxed, mostly from a learned potential's proposal. Each element's binding energies are tied to one measured line, so the functionals' agreement on their size shows little, and it's their changes between members that test them. The runs have a frozen core, and on our test molecules r²SCAN's 2p shifts of Al, Si, P and S were on average 6 to 7% larger than all-electron PySCF's, by up to 0.6 eV, and some metals' were off by as large a share or more. A small shift whose initial- and final-state parts nearly cancel can be off by a larger one. A member with unlike atoms of an element gives the sort that its note names. Unless the quantity names an element, that atom can be of another element from one member to the next, as the one that binds comes first. Outside metals each face has its own zero, its vacuum level, so a change of binding energy between faces includes that of their potentials, and spectra wouldn't show it as it stands. Members can differ in their site and coverage, and their own records have the known errors."], "members": [{"member": "BCl3", "note": "1s of B in BCl3, bonded to 3 Cl, and to O of the surface; counted from free BCl3's B bonded to 3 Cl; its sort is unchecked against measurements", "r²SCAN": -2.34, "HSE06": -2.35, "PBEsol": -2.32}, {"member": "AlCl3", "note": "2p3/2 of Al in AlCl3, bonded to 3 Cl, and to O of the surface; counted from free AlCl3's Al bonded to 3 Cl; its sort is unchecked against measurements", "r²SCAN": -2.91, "HSE06": -2.93, "PBEsol": -2.9}], "agreement": {"margin": 0.1, "all methods": {"on_each_member's_sign": {"agree": 2, "disagree": 0}, "on_each_pair's_order": {"agree": 1, "disagree": 0}}, "HSE06 against r²SCAN": {"on_each_member's_sign": {"agree": 2, "disagree": 0}, "on_each_pair's_order": {"agree": 1, "disagree": 0}, "mean_difference": -0.015, "mean_absolute_difference_as_percent_of_the_mean_size": 0.6, "mean_absolute_difference_in_changes_between_members_as_percent_of_their_mean_size": 1.8}, "PBEsol against r²SCAN": {"on_each_member's_sign": {"agree": 2, "disagree": 0}, "on_each_pair's_order": {"agree": 1, "disagree": 0}, "mean_difference": 0.015, "mean_absolute_difference_as_percent_of_the_mean_size": 0.6, "mean_absolute_difference_in_changes_between_members_as_percent_of_their_mean_size": 1.8}}}, {"quantity": "Cl 2p3/2 binding energy from the clean face's vacuum level, in eV", "methods_and_checks": ["Plane-wave PAW DFT in VASP 6.6.1, as the difference of total energies with and without a core hole, corrected on a surface for the hole's periodic images. Each functional takes the same structure, which r²SCAN+rVV10 in our DFT code relaxed, mostly from a learned potential's proposal. Each element's binding energies are tied to one measured line, so the functionals' agreement on their size shows little, and it's their changes between members that test them. The runs have a frozen core, and on our test molecules r²SCAN's 2p shifts of Al, Si, P and S were on average 6 to 7% larger than all-electron PySCF's, by up to 0.6 eV, and some metals' were off by as large a share or more. A small shift whose initial- and final-state parts nearly cancel can be off by a larger one. A member with unlike atoms of an element gives the sort that its note names. Unless the quantity names an element, that atom can be of another element from one member to the next, as the one that binds comes first. Outside metals each face has its own zero, its vacuum level, so a change of binding energy between faces includes that of their potentials, and spectra wouldn't show it as it stands. Members can differ in their site and coverage, and their own records have the known errors."], "members": [{"member": "BCl3", "note": "2p3/2 of Cl in BCl3, bonded to B, and to Zr of the surface; its sort is unchecked against measurements", "r²SCAN": 203.99, "HSE06": 204.01, "PBEsol": 204.02}, {"member": "AlCl3", "note": "2p3/2 of Cl in AlCl3, bonded to Al, and to Zr of the surface; its sort is unchecked against measurements", "r²SCAN": 204.35, "HSE06": 204.37, "PBEsol": 204.36}], "agreement": {"margin": 0.1, "all methods": {"on_each_member's_sign": {"agree": 2, "disagree": 0}, "on_each_pair's_order": {"agree": 1, "disagree": 0}}, "HSE06 against r²SCAN": {"on_each_member's_sign": {"agree": 2, "disagree": 0}, "on_each_pair's_order": {"agree": 1, "disagree": 0}, "mean_difference": 0.02, "mean_absolute_difference_as_percent_of_the_mean_size": 0.0, "mean_absolute_difference_in_changes_between_members_as_percent_of_their_mean_size": 0.0}, "PBEsol against r²SCAN": {"on_each_member's_sign": {"agree": 2, "disagree": 0}, "on_each_pair's_order": {"agree": 1, "disagree": 0}, "mean_difference": 0.02, "mean_absolute_difference_as_percent_of_the_mean_size": 0.0, "mean_absolute_difference_in_changes_between_members_as_percent_of_their_mean_size": 5.6}}}, {"quantity": "shift from the substrate's own line, of a surface atom that the species has changed, in eV", "methods_and_checks": ["Plane-wave PAW DFT in VASP 6.6.1, as the difference of total energies with and without a core hole, corrected on a surface for the hole's periodic images. Each functional takes the same structure, which r²SCAN+rVV10 in our DFT code relaxed, mostly from a learned potential's proposal. Each element's binding energies are tied to one measured line, so the functionals' agreement on their size shows little, and it's their changes between members that test them. The runs have a frozen core, and on our test molecules r²SCAN's 2p shifts of Al, Si, P and S were on average 6 to 7% larger than all-electron PySCF's, by up to 0.6 eV, and some metals' were off by as large a share or more. A small shift whose initial- and final-state parts nearly cancel can be off by a larger one. A member with unlike atoms of an element gives the sort that its note names. Unless the quantity names an element, that atom can be of another element from one member to the next, as the one that binds comes first. Outside metals each face has its own zero, its vacuum level, so a change of binding energy between faces includes that of their potentials, and spectra wouldn't show it as it stands. Members can differ in their site and coverage, and their own records have the known errors."], "members": [{"member": "BCl3", "note": "3d5/2 of surface Zr bonded to 6 O, and to Cl of the species; its sort is unchecked against measurements", "r²SCAN": 0.07, "HSE06": 0.08, "PBEsol": 0.04}, {"member": "AlCl3", "note": "3d5/2 of surface Zr bonded to 6 O, and to Cl of the species; its sort is unchecked against measurements", "r²SCAN": 0.15, "HSE06": 0.16, "PBEsol": 0.12}], "agreement": {"margin": 0.1, "all methods": {"on_each_member's_sign": {"agree": 1, "disagree": 0, "too_close_to_tell": 1}, "on_each_pair's_order": {"agree": 0, "disagree": 0, "too_close_to_tell": 1}}, "HSE06 against r²SCAN": {"on_each_member's_sign": {"agree": 1, "disagree": 0, "too_close_to_tell": 1}, "on_each_pair's_order": {"agree": 0, "disagree": 0, "too_close_to_tell": 1}, "mean_difference": 0.01, "mean_absolute_difference_as_percent_of_the_mean_size": 9.1, "mean_absolute_difference_in_changes_between_members_as_percent_of_their_mean_size": null}, "PBEsol against r²SCAN": {"on_each_member's_sign": {"agree": 1, "disagree": 0, "too_close_to_tell": 1}, "on_each_pair's_order": {"agree": 0, "disagree": 0, "too_close_to_tell": 1}, "mean_difference": -0.03, "mean_absolute_difference_as_percent_of_the_mean_size": 27.3, "mean_absolute_difference_in_changes_between_members_as_percent_of_their_mean_size": null}}}]}